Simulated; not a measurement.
{"formula": "BiPS4", "space_group": "Ibca", "property": "the band gap in the modified Becke–Johnson potential, a semilocal stand-in for a hybrid", "method": {"name": "the mBJ potential, starting from the crystal as relaxed in r²SCAN+rVV10", "program": "VASP 6.6.1", "run_in": "mBJ", "in_general": "Tran and Blaha's potential (2009) is made for gaps. It is self-consistent on the ground state's structure and magnetic order, without spin–orbit coupling. In our tests against measured gaps, it erred by 0.2 eV without bias for 29 common s–p semiconductors, where r²SCAN was 0.55 too low. mBJ averaged 0.7 too low for wide-gap insulators, 0.4 for empty d shells and 1.3 for copper(I). Open d shells can be far off. VASP gives the potential and its levels, and our own scripts find the band edges.", "caveats": ["The authors of mBJ fitted its two parameters to the measured band gaps of 23 solids, and this crystal may have been among them."]}, "values": {"band_gap_in_mBJ_in_eV": 2.14, "excess_of_the_least_direct_gap_over_the_band_gap_in_mBJ_in_eV": 0}, "structure": {"cell": {"a": 11.058, "b": 10.6, "c": 19.535}, "sites": [["Bi", "8e", 0, 0.25, 0.1059], ["Bi", "8e", 0, 0.25, 0.3624], ["P", "8c", 0.0366, 0, 0.25], ["P", "8d", 0.25, 0.2814, 0], ["S", "16f", 0.0707, 0.0046, 0.6646], ["S", "16f", 0.0958, 0.1108, 0.4964], ["S", "16f", 0.1409, 0.1584, 0.2578], ["S", "16f", 0.2404, 0.1738, 0.0864]], "relaxed_in": "r²SCAN+rVV10", "starting_structure": "a measured one from the Crystallography Open Database"}, "notes_on_the_results": {"notes": ["Band gap in mBJ, by VASP, on the structure that r²SCAN+rVV10 gave: 2.14 eV, direct, at the zone-boundary point k = (0, 0, 1). Here k is in the reciprocal axes of the conventional cell.", "The potential's strength c, which follows from the cell's mean of |∇ρ|/ρ, is 1.25. Becke and Johnson's own potential has c = 1.", "Band gap in r²SCAN+rVV10 itself, by our DFT code in the ground state: 1.78 eV, direct, at the zone-boundary point k = (0, 0, 1)."]}, "run_times": {"this_calculation": ["VASP, mBJ ground state and band-edge search (48 atoms, 12 k-points): 61 min on 16 vCPUs (AMD EPYC)."]}}